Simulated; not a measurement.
{"formula": "KBaVO4", "space_group": "Pnma", "property": "phonon spectrum", "method": {"name": "harmonic phonons by finite displacements in r²SCAN", "program": "Our DFT code for the forces and phonopy 4.13 for the interpolation, with our own scripts for the force constants and sums", "known_error": "In our tests of r²SCAN, 11 of 136 crystals with a measured structure had an imaginary mode, and in 7 crystals whose lowest mode was at 20i to 73i cm⁻¹, VASP's lay within 9 cm⁻¹ of it."}, "notes": ["The force constants are from frozen waves at 8 distinct wavevectors, on a superlattice that is at least 11 Å across.", "The LO–TO splitting is from Born charges and ε∞ found by perturbation theory in our DFT code with r²SCAN.", "The optical frequencies at Γ are without the shift of the longitudinal modes.", "The zone's boundary is listed only where a wave doubles the cell.", "The dispersion's lines are in the reciprocal axes of the conventional cell, and run from Γ up to the wave that doubles the primitive cell. A point with * is interpolated, which is least sure for the lowest branches, and can make a real mode imaginary. At ζ = 0 the longitudinal modes have their shift for that direction.", "A negative frequency is an imaginary one.", "Wavevectors q are in the reciprocal axes of the conventional cell.", "The remaining notes are on the crystal's structure and ground state.", "In a chromate or an alkali metal's vanadate, the gap in r²SCAN can be too wide, as four were by 15 to 23% in our tests."], "caution": "Some of these results are doubtful; see the notes after them.", "structure": {"cell": {"a": 7.772, "b": 5.887, "c": 10.393}, "sites": [["K", "4c", 0.1607, 0.25, 0.0768], ["Ba", "4c", 0.4932, 0.25, 0.8051], ["V", "4c", 0.2304, 0.25, 0.4177], ["O", "4c", 0.0114, 0.25, 0.4238], ["O", "4c", 0.308, 0.25, 0.5726], ["O", "8d", 0.2015, 0.5104, 0.8398]], "relaxed_in": "r²SCAN", "starting_structure": "a measured one from the Crystallography Open Database"}, "values": {"has_imaginary_modes": true, "most_imaginary_frequency_cm-1": -14, "most_imaginary_at": "q = (0, 0, 1/2)", "highest_frequency_cm-1": 912, "optical_frequencies_at_gamma_cm-1": [-10, 48, 53, 53, 62, 68, 76, 76, 80, 84, 88, 89, 96, 104, 105, 105, 105, 114, 117, 119, 121, 122, 122, 123, 129, 130, 134, 134, 137, 143, 152, 154, 154, 156, 158, 160, 160, 161, 162, 169, 169, 169, 176, 183, 183, 311, 319, 322, 330, 334, 335, 346, 346, 363, 364, 368, 375, 375, 377, 380, 384, 386, 389, 390, 398, 796, 805, 810, 812, 814, 815, 816, 817, 839, 839, 854, 855, 860, 862, 873, 897], "highest_longitudinal_frequency_at_gamma_cm-1": 910, "frequencies_at_zone_boundary_cm-1": {"q = (0, 0, 1/2)": [-14, -14, 40, 40, 54, 54, 72, 72, 77, 77, 82, 82, 85, 85, 93, 93, 99, 99, 101, 101, 110, 110, 119, 119, 121, 121, 123, 123, 136, 136, 137, 137, 148, 148, 152, 152, 153, 153, 163, 163, 165, 165, 170, 170, 171, 171, 211, 211, 316, 316, 329, 329, 334, 334, 346, 346, 366, 366, 372, 372, 375, 375, 382, 382, 384, 384, 397, 397, 803, 803, 811, 811, 814, 814, 826, 826, 849, 849, 858, 858, 864, 864, 902, 902], "q = (1/2, 0, 0)": [21, 21, 52, 52, 55, 55, 67, 67, 77, 77, 85, 85, 87, 87, 96, 96, 98, 98, 100, 100, 106, 106, 122, 122, 130, 130, 130, 130, 138, 138, 143, 143, 147, 147, 148, 148, 150, 150, 153, 153, 163, 163, 166, 166, 176, 176, 206, 206, 316, 316, 327, 327, 332, 332, 353, 353, 364, 364, 367, 367, 380, 380, 384, 384, 384, 384, 388, 388, 800, 800, 812, 812, 813, 813, 830, 830, 852, 852, 858, 858, 873, 873, 884, 884], "q = (0, 1/2, 1/2)": [40, 40, 50, 50, 61, 61, 79, 79, 87, 87, 88, 88, 89, 89, 97, 97, 102, 102, 111, 111, 113, 113, 119, 119, 125, 125, 130, 130, 134, 134, 143, 143, 153, 153, 157, 157, 162, 162, 164, 164, 171, 171, 177, 177, 183, 183, 183, 183, 318, 318, 323, 323, 330, 330, 335, 335, 362, 362, 366, 366, 372, 372, 387, 387, 391, 391, 402, 402, 799, 799, 807, 807, 826, 826, 836, 836, 843, 843, 857, 857, 857, 857, 910, 910], "q = (1/2, 0, 1/2)": [44, 44, 47, 47, 58, 58, 62, 62, 67, 67, 88, 88, 94, 94, 97, 97, 106, 106, 106, 106, 109, 109, 118, 118, 124, 124, 133, 133, 135, 135, 138, 138, 143, 143, 148, 148, 148, 148, 152, 152, 163, 163, 171, 171, 188, 188, 189, 189, 319, 319, 325, 325, 334, 334, 351, 351, 364, 364, 372, 372, 375, 375, 384, 384, 385, 385, 387, 387, 805, 805, 813, 813, 813, 813, 825, 825, 855, 855, 859, 859, 874, 874, 881, 881], "q = (0, 1/2, 0)": [46, 46, 52, 52, 73, 73, 77, 77, 85, 85, 89, 89, 91, 91, 93, 93, 100, 100, 113, 113, 113, 113, 117, 117, 124, 124, 125, 125, 133, 133, 146, 146, 154, 154, 158, 158, 163, 163, 168, 168, 173, 173, 174, 174, 180, 180, 181, 181, 320, 320, 323, 323, 332, 332, 334, 334, 364, 364, 365, 365, 375, 375, 382, 382, 388, 388, 404, 404, 802, 802, 805, 805, 825, 825, 835, 835, 844, 844, 856, 856, 857, 857, 909, 909], "q = (1/2, 1/2, 1/2)": [56, 56, 56, 56, 74, 74, 74, 74, 88, 88, 88, 88, 93, 93, 93, 93, 107, 107, 107, 107, 121, 121, 121, 121, 130, 130, 130, 130, 136, 136, 136, 136, 149, 149, 149, 149, 164, 164, 164, 164, 171, 171, 171, 171, 183, 183, 183, 183, 323, 323, 323, 323, 333, 333, 333, 333, 370, 370, 370, 370, 375, 375, 375, 375, 388, 388, 388, 388, 802, 802, 802, 802, 831, 831, 831, 831, 858, 858, 858, 858, 878, 878, 878, 878], "q = (1/2, 1/2, 0)": [58, 58, 58, 58, 76, 76, 76, 76, 89, 89, 89, 89, 95, 95, 95, 95, 110, 110, 110, 110, 117, 117, 117, 117, 126, 126, 126, 126, 136, 136, 136, 136, 153, 153, 153, 153, 162, 162, 162, 162, 170, 170, 170, 170, 183, 183, 183, 183, 325, 325, 325, 325, 336, 336, 336, 336, 367, 367, 367, 367, 374, 374, 374, 374, 388, 388, 388, 388, 802, 802, 802, 802, 834, 834, 834, 834, 857, 857, 857, 857, 877, 877, 877, 877]}, "dispersion_cm-1": {"(ζ, 0, 0)": {"ζ = 0": [-10, 0, 0, 0, 48, 53, 53, 62, 68, 76, 76, 80, 84, 89, 89, 96, 105, 105, 105, 105, 114, 117, 119, 121, 122, 122, 123, 129, 130, 134, 135, 137, 143, 152, 154, 156, 159, 160, 160, 161, 162, 169, 169, 169, 174, 177, 183, 230, 311, 319, 322, 330, 334, 335, 346, 346, 364, 365, 368, 375, 375, 377, 380, 384, 389, 390, 396, 398, 796, 805, 810, 812, 814, 815, 816, 839, 839, 853, 854, 860, 862, 873, 888, 902], "ζ = 5/24*": [-13, 21, 25, 41, 48, 53, 60, 63, 71, 75, 77, 80, 83, 89, 90, 97, 100, 102, 104, 105, 109, 121, 122, 124, 124, 125, 127, 128, 133, 134, 137, 140, 143, 147, 151, 152, 155, 156, 157, 161, 162, 166, 168, 171, 174, 178, 188, 225, 312, 319, 323, 329, 332, 339, 342, 351, 364, 365, 367, 371, 376, 381, 381, 384, 385, 387, 395, 395, 797, 804, 810, 812, 814, 815, 818, 838, 845, 853, 854, 859, 864, 874, 885, 898], "ζ = 1/4*": [-12, 24, 29, 47, 49, 54, 62, 64, 71, 76, 77, 79, 84, 88, 90, 97, 99, 101, 104, 105, 107, 121, 122, 125, 125, 126, 127, 130, 132, 134, 137, 140, 143, 146, 150, 151, 154, 154, 155, 160, 161, 166, 167, 171, 174, 178, 190, 223, 313, 318, 323, 329, 332, 338, 344, 352, 364, 365, 366, 370, 376, 382, 382, 384, 384, 386, 394, 394, 797, 803, 811, 812, 813, 815, 820, 838, 846, 853, 855, 859, 865, 875, 884, 896], "ζ = 1/2": [21, 21, 52, 52, 55, 55, 67, 67, 77, 77, 85, 85, 87, 87, 96, 96, 98, 98, 100, 100, 106, 106, 122, 122, 130, 130, 130, 130, 138, 138, 143, 143, 147, 147, 148, 148, 150, 150, 153, 153, 163, 163, 166, 166, 176, 176, 206, 206, 316, 316, 327, 327, 332, 332, 353, 353, 364, 364, 367, 367, 380, 380, 384, 384, 384, 384, 388, 388, 800, 800, 812, 812, 813, 813, 830, 830, 852, 852, 858, 858, 873, 873, 884, 884]}, "(0, ζ, 0)": {"ζ = 0": [-10, 0, 0, 0, 48, 53, 53, 68, 73, 76, 76, 80, 84, 88, 89, 96, 104, 105, 105, 105, 114, 117, 119, 121, 122, 123, 129, 130, 134, 135, 137, 138, 143, 154, 154, 156, 159, 160, 160, 161, 162, 169, 169, 169, 176, 183, 183, 212, 311, 320, 322, 330, 334, 335, 346, 346, 363, 364, 369, 375, 375, 377, 380, 384, 386, 389, 390, 398, 796, 805, 812, 814, 815, 816, 817, 839, 839, 854, 855, 860, 862, 873, 897, 910], "ζ = 1/4*": [17, 36, 43, 50, 57, 65, 67, 74, 77, 81, 84, 84, 91, 91, 98, 99, 100, 101, 104, 110, 112, 114, 118, 119, 122, 128, 128, 128, 130, 146, 146, 147, 147, 152, 153, 154, 156, 156, 162, 164, 167, 168, 172, 172, 174, 179, 179, 203, 319, 319, 324, 330, 332, 336, 336, 341, 363, 363, 366, 373, 374, 378, 379, 383, 385, 388, 390, 406, 797, 804, 809, 810, 820, 821, 829, 835, 843, 852, 855, 858, 860, 862, 901, 911], "ζ = 1/2": [46, 46, 52, 52, 73, 73, 77, 77, 85, 85, 89, 89, 91, 91, 93, 93, 100, 100, 113, 113, 113, 113, 117, 117, 124, 124, 125, 125, 133, 133, 146, 146, 154, 154, 158, 158, 163, 163, 168, 168, 173, 173, 174, 174, 180, 180, 181, 181, 320, 320, 323, 323, 332, 332, 334, 334, 364, 364, 365, 365, 375, 375, 382, 382, 388, 388, 404, 404, 802, 802, 805, 805, 825, 825, 835, 835, 844, 844, 856, 856, 857, 857, 909, 909]}, "(0, 0, ζ)": {"ζ = 0": [-10, 0, 0, 0, 48, 53, 53, 62, 68, 76, 80, 81, 84, 88, 89, 96, 104, 105, 105, 108, 114, 117, 119, 121, 122, 122, 123, 129, 130, 134, 135, 143, 146, 152, 154, 154, 159, 160, 160, 161, 162, 164, 169, 169, 176, 183, 183, 226, 311, 319, 322, 330, 334, 335, 346, 346, 363, 364, 368, 375, 375, 378, 380, 384, 386, 389, 390, 400, 796, 810, 812, 814, 815, 816, 817, 832, 839, 854, 855, 860, 860, 873, 897, 905], "ζ = 1/4*": [-13, -9, 22, 36, 49, 54, 54, 69, 75, 77, 79, 79, 89, 89, 89, 96, 99, 101, 108, 111, 112, 113, 115, 119, 121, 122, 123, 127, 133, 135, 135, 141, 147, 151, 152, 153, 156, 156, 161, 162, 163, 166, 168, 169, 174, 178, 195, 222, 313, 318, 324, 331, 332, 335, 345, 346, 364, 366, 367, 373, 374, 380, 380, 384, 385, 386, 393, 400, 798, 810, 810, 812, 814, 815, 822, 830, 843, 852, 856, 859, 861, 870, 899, 904], "ζ = 5/12*": [-15, -13, 35, 44, 52, 55, 64, 76, 76, 77, 80, 83, 87, 87, 92, 94, 97, 99, 102, 105, 109, 112, 116, 120, 120, 122, 123, 124, 136, 136, 136, 139, 148, 149, 152, 153, 153, 154, 163, 164, 164, 166, 169, 170, 171, 173, 206, 215, 315, 317, 327, 330, 333, 334, 346, 346, 365, 366, 372, 372, 373, 378, 381, 383, 384, 384, 396, 398, 801, 805, 811, 811, 814, 815, 825, 828, 847, 850, 857, 858, 862, 866, 901, 903], "ζ = 1/2": [-14, -14, 40, 40, 54, 54, 72, 72, 77, 77, 82, 82, 85, 85, 93, 93, 99, 99, 101, 101, 110, 110, 119, 119, 121, 121, 123, 123, 136, 136, 137, 137, 148, 148, 152, 152, 153, 153, 163, 163, 165, 165, 170, 170, 171, 171, 211, 211, 316, 316, 329, 329, 334, 334, 346, 346, 366, 366, 372, 372, 375, 375, 382, 382, 384, 384, 397, 397, 803, 803, 811, 811, 814, 814, 826, 826, 849, 849, 858, 858, 864, 864, 902, 902]}}, "density_of_states": {"bin_width_cm-1": 50, "percent_of_modes": [3, 17, 21, 16, 1, 0, 9, 14, 0, 0, 0, 0, 0, 0, 0, 1, 10, 8, 1], "percent_imaginary": 0.1}, "mean_frequency_cm-1": null, "zero_point_energy_meV_per_atom": null, "vibrational_entropy_J_per_K_mol_atoms": null, "isochoric_heat_capacity_J_per_K_mol_atoms": null}, "ground_state": {"method": "r²SCAN", "program": "our DFT code", "energy_above_hull_meV_per_atom": 0, "magnetic_order": "none"}, "notes_on_the_results": {"notes": ["There are imaginary modes at 2 of the 8 wavevectors that were calculated. The lowest calculated mode is 14i cm⁻¹ at q = (0, 0, 1/2). It has 38% of its kinetic energy on Ba, 38% on O, 13% on V and 11% on K, and moves the atoms mostly along b. O moves furthest. So the crystal would probably distort at 0 K, unless zero-point motion prevents it. Heat can make such a structure stable, which harmonic phonons can't show.", "The sums over the modes don't count as values, since they need every mode to be real. With every imaginary mode taken as a real one of the same size, the sums over the zone give a mean frequency of 314 cm⁻¹, a zero-point energy of 58.4 meV per atom, and at 298 K an entropy of 27.2 and a heat capacity of 19.9 J/(K·mol of atoms). The lowest gap in the spectrum runs from 230 to 311 cm⁻¹."]}, "run_times": {"this_property": ["Our DFT code, r²SCAN single point (28 atoms, 32 k-points): 27 s on 4 vCPUs (AMD EPYC).", "Our DFT code, r²SCAN single point, 109 runs: from 11 s (28 atoms, 32 k-points) to 29 s (56 atoms, 16 k-points) on 16 vCPUs (AMD EPYC), summing to 38 min.", "Our DFT code, r²SCAN DFPT permittivity and Born charges with their ground state (28 atoms, 24 k-points, further k-points of its own for the field's response): 20 s on 16 vCPUs (AMD EPYC).", "phonopy, phonon spectrum and thermal properties from given force constants (28 atoms): 7 s on 4 vCPUs (AMD EPYC).", "phonopy, phonon density of states from given force constants (28 atoms): 3 s on 4 vCPUs (AMD EPYC).", "phonopy, phonon dispersion from given force constants (28 atoms): 3 s on 4 vCPUs (AMD EPYC).", "Together these used 10 vCPU-hours."]}}